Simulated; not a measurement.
{"material": "CrB₂ on Ge(110)", "family": "metallic compounds on silicon and germanium", "design": {"semiconductor": "Ge", "face": "(110)", "contact": "CrB2"}, "method": "Our DFT code. The contact is strained by up to 7% to fit the semiconductor's face, in up to eight orientations. For each, the learned potential PET-MAD searches where the two crystals end and how their outer atoms lie. Cells are ranked by its interface energy plus its energy for straining 1 nm of the contact. The lowest four, of those within 0.4 J/m² of the lowest, are relaxed in r²SCAN with PAW at 480 eV. Each alternates semiconductor and contact, with no vacuum and two interfaces, which are searched separately. Unless the face is polar, its barrier is the mean of the two. The electrostatic potential in the semiconductor's middle places the bulk's HSE06 band edges against r²SCAN's Fermi level, and the result is the mean over the cells. A cell's k-mesh is shifted to leave out the zone's centre and its other high-symmetry points, so that r²SCAN's narrow gap holds the Fermi level back less. VASP supplied the edges' small steps from the k-mesh to the true extrema, and the valence edge's rise by spin–orbit coupling.", "check_against_measurements": {"summary": "This method failed its comparison with measurements on such contacts. Against published barriers of 12 compound contacts on Si and Ge, half of them sputtered nitrides and most with one reading, it was 0.30 eV off (root mean square). The difference between two contacts was 0.36 eV off, which is worse than the 0.26 eV of predicting none, and had the right sign in only 7 of 18 pairs that differ by 0.2 eV or more. Three of the nitrides, including the worst miss, had an amorphous layer at the interface, which the calculation lacks, but it fails without them too. SiGe and interface energies are unchecked. So these values are this method's, and aren't known to be a real contact's.", "properties": {}}, "known_limit": "In the comparison with measurements, six of the seven contacts on Ge whose electron barriers were calculated under 0.35 eV measure 0.49 to 0.60 eV. So a low calculated electron barrier on Ge, or a high one for holes, is probably not a real contact's.", "no_result": "3 of its 3 cells gave no result, as their electrons didn't reach self-consistency, their distances or energies were impossible, or their runs were lost.", "run_times": ["structure search with the learned potential PET-MAD, 7 runs (134 to 272 atoms): 399 to 2,342 s each on 16 vCPUs (AMD EPYC, Intel Xeon)."]}